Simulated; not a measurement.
{"formula": "MgZrIrCu", "space_group": "F-43m", "property": "orbital make-up of the electronic states", "method": {"name": "r²SCAN, with Löwdin's projections of the states", "program": "our DFT code", "known_error": "In our tests on 61 crystals, our DFT code and VASP agreed within 0.05 eV on a centre and 1 point on a share nine times in ten, but another choice of orbitals often changes a share by 10 to 60% of itself, and typically moves a centre by 0.1 eV, or by 0.3 for an early metal's d and 0.7 for a metal's p."}, "notes": ["Our DFT code projects the states on free atoms' orbitals, made orthogonal by Löwdin's method, and our own script averages over energy, so counts and shares are approximate.", "A shell's centre is the mean energy of the middle 80% of its filled states, over all its element's atoms, and its marks are the means around their 10% and 90% points. Its count includes its share of the bonds, so a formally empty shell has one too.", "Energies are from the Fermi level, and states are counted down to −12 eV, or −17 for Zr 4d. A shell may have gaps between its marks, so its centre is a mean and needn't be a level. Weight in a distant band can pull a mark far out, and the centre too.", "Densities of states are of both spins, and are converged to about 5%, except beside narrow peaks and in dips. Those at the Fermi level are averaged over about 0.1 eV, so beside a steep edge they take in its tail.", "The rest of the states lies in shells that aren't named, such as most elements' outer s, or in no orbital, as between the atoms. Most metals' empty p shells aren't projected on, so their neighbours' counts and shares take in part of that weight.", "These states are calculated without spin–orbit coupling, which would split Ir 5d."], "structure": {"cell": {"a": 6.386}, "sites": [["Mg", "4a", 0, 0, 0], ["Zr", "4b", 0.5, 0.5, 0.5], ["Ir", "4c", 0.25, 0.25, 0.25], ["Cu", "4d", 0.75, 0.75, 0.75]], "relaxed_in": "r²SCAN", "starting_structure": "a calculated one from the Alexandria database"}, "values": {"filled_shells": {"Zr 4d": {"electrons_per_atom": 3.3, "centre_eV": -2.77, "lower_mark_eV": -4.9, "upper_mark_eV": -0.4}, "Ir 5d": {"electrons_per_atom": 8.2, "centre_eV": -2.92, "lower_mark_eV": -4.4, "upper_mark_eV": -1.7}, "Cu 3d": {"electrons_per_atom": 9.7, "centre_eV": -3.39, "lower_mark_eV": -4.2, "upper_mark_eV": -2.4}}, "states_at_the_fermi_level_per_eV_per_atom": 0.61, "mean_states_per_eV_per_atom_in_ranges_from_the_fermi_level": {"−1.5 to 0 eV": 0.4, "−0.3 to 0 eV": 0.45, "0 to 0.3 eV": 0.74, "0 to 1.5 eV": 0.39}, "shares_at_the_fermi_level_percent": {"Zr 4d": 39, "Ir 5d": 20, "Cu 3d": 6, "the rest": 35}, "states_at_the_fermi_level_per_eV_per_atom_of_its_element": {"Zr 4d": 0.94, "Ir 5d": 0.48, "Cu 3d": 0.16}}, "ground_state": {"method": "r²SCAN", "program": "our DFT code", "energy_above_hull_meV_per_atom": 50, "magnetic_order": "none"}, "notes_on_the_results": {"notes": ["Within 1.5 eV of the Fermi level the density of states, per eV and atom and averaged over about 0.1 eV, is highest (0.74) at +0.10 eV. It stays above half of that from −0.83 to +0.68 eV. Within 1.5 eV of the Fermi level it is lowest (0.055) at +0.90 eV."]}, "run_times": {"this_property": ["Our DFT code, r²SCAN single point with density of states (4 atoms, 10×10×10 k-mesh, 18×18×18 k-mesh for the density of states): 19 s on 4 vCPUs (AMD EPYC)."]}}